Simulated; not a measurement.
{"formula": "CdS", "space_group": "Pm-3n", "property": "spin–orbit splittings at the band edges", "method": {"name": "r²SCAN with spin–orbit coupling", "program": "dft", "known_error": "In our tests on 11 semiconductors with no atom heavier than tellurium, r²SCAN's split-off energies were typically 5% under the measured ones (in Carrier and Wei, arXiv:cond-mat/0403409), while its gaps are usually too narrow, and its spin splittings have had only one test against measurement (Sakano et al., arXiv:1205.3005)."}, "notes": ["The bands, and so the gap, were made self-consistent with spin–orbit coupling, with no atom moved.", "The crystal has an inversion, which with time reversal keeps every level twofold, so no band's spins are split.", "The remaining notes are on the crystal's structure and ground state.", "The gap in r²SCAN+rVV10 is typically 20 to 30% too narrow, by our tests."], "caution": "The crystal's structure or ground state is in some doubt; see the notes after the results.", "values": {"r²SCAN_gap_without_the_coupling_eV": 1.78, "r²SCAN_gap_with_the_coupling_eV": 1.76, "valence_top_at": "Γ", "conduction_bottom_at": "Γ", "valence_split_off_energy_eV": 0.05, "valence_spin_splitting_meV": 0, "valence_spin_splitting_coefficient_α_eV_Å": 0, "conduction_spin_splitting_meV": 0, "conduction_spin_splitting_coefficient_α_eV_Å": 0}, "measured": ["Measured on CdS (P63mc): band gap 2.42 eV.", "Measured on CdS (greenockite, P63mc): band gap 2.4 eV.", "Measured on CdS (wurtzite, zincblende): band gap 2.42 eV (300 K, direct)."], "structure": {"cell": {"a": 7.201}, "sites": [["Cd", "6c", 0.25, 0, 0.5], ["S", "6d", 0.25, 0.5, 0]], "relaxed_in": "r²SCAN+rVV10", "starting_structure": "a calculated one from the Alexandria database"}, "ground_state": {"method": "r²SCAN+rVV10", "program": "dft", "energy_above_hull_meV_per_atom": 138, "magnetic_order": "none"}, "notes_on_the_results": {"notes": ["Without the coupling, the valence edge at Γ is a threefold level. With it, the edge there is fourfold, counting spins, and a twofold level lies 50 meV lower, which is the split-off energy.", "Without the coupling, the conduction edge isn't a threefold level that lies clear of the other bands, so it gets no split-off energy.", "The remaining notes are on the crystal's structure and ground state.", "The crystal lies 138 meV per atom above another structure of this formula, a measured one (COD 1011054) in space group P6_3mc."]}, "run_times": {"this_property": ["r²SCAN single point, 2 runs (12 atoms): 5 s (32 k-points) and 7 s (5×5×5 k-mesh) on 4 vCPUs (Intel Xeon).", "r²SCAN single point with band energies, 3 runs (12 atoms, 32 k-points): from 6 s (bands at 2 k-points) to 30 s (bands at 14 k-points) on 4 vCPUs (Intel Xeon), summing to 43 s.", "r²SCAN+SOC single point with band energies (12 atoms, 32 k-points, with a search for the band edges over many further k-points): 10 s on 16 vCPUs (Intel Xeon).", "Together these used 6.3 vCPU-minutes."]}}